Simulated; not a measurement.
{"formula": "RbCd2F5", "space_group": "Immm", "property": "band gap", "method": {"name": "HSE06, without phonons or spin–orbit coupling, but for the values that name the coupling", "program": "dft"}, "notes": ["Coordinates of k are in the reciprocal axes of the conventional cell."], "structure": {"cell": {"a": 3.532, "b": 5.727, "c": 11.94}, "sites": [["Rb", "2a", 0, 0, 0], ["Cd", "4j", 0.5, 0, 0.3164], ["F", "2d", 0.5, 0, 0.5], ["F", "8l", 0, 0.256, 0.3373]], "relaxed_in": "r²SCAN", "starting_structure": "a calculated one from the Alexandria database"}, "values": {"band_gap_eV": 5.53, "gap_type": "indirect", "valence_top_at": "zone-boundary point k = (0.5, 0.5, 0)", "conduction_bottom_at": "Γ", "least_direct_gap_eV": 5.86, "least_direct_gap_at": "Γ", "band_gap_with_spin_orbit_eV": 5.52}, "ground_state": {"method": "r²SCAN", "program": "dft", "energy_above_hull_meV_per_atom": 29, "band_gap_eV": 4.19, "magnetic_order": "none"}, "notes_on_the_results": {"notes": ["The gap with spin–orbit coupling is HSE06's, less the 0.01 eV that the coupling takes from the gap in r²SCAN on this structure."], "on_the_method": {"known_error": "In our tests on ten ionic halides to which it gave 4 to 6 eV, HSE06 was 1.1 to 2.6 eV narrower than the measured band gap."}}, "run_times": {"this_property": ["HSE06 single point with band energies, 2 runs (8 atoms, 48 k-points): 6 s (bands at 1 k-point) and 8 s (bands at 5 k-points) on 16 vCPUs (AMD EPYC).", "r²SCAN+SOC single point with band energies (8 atoms, 80 k-points, with a search for the band edges over many further k-points): 8 s on 16 vCPUs (AMD EPYC).", "Together these used 5.9 vCPU-minutes.", "Of these, the runs added for a study of the band edges with spin–orbit coupling (methods run: r²SCAN+SOC) used 2.1 vCPU-minutes.", "A calculation may also rest on runs that weren't added for it."]}}